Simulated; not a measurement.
{"property": "binding energies and charge levels of a defect pair", "host": "bulk hexagonal BN", "formula": "BN", "space_group": "P6_3/mmc", "defect": "Al on a site of B next to C on a site of B", "symbol": "Al_B–C_B", "method": "The defects' values and the gaps are calculated by DFT, and not measured. The main ones are the hybrid HSE06's, with PBE0's and r²SCAN's beside them where those were obtained. The program is the DFT code, a plane-wave PAW code, at 420 eV, with one mean-value k-point in each supercell. In every functional the cell is held at the measured lattice, and the host's sites and the distances between them are r²SCAN's. At each charge r²SCAN relaxed many starts in the small cell (sites, bonds made or broken, spins and random moves), and the best of those in the main cell. HSE06 then relaxed the best few at the charges that might be stable, with further starts where a carrier might settle on one atom. PBE0, whose gap is wider, relaxed HSE06's lowest states again. Charged cells have Kumagai and Oba's correction (Phys. Rev. B 89, 195205), by our own code, with the static permittivity. Band edges are the perfect crystal's in the same functional, a hybrid's from a coarse mesh plus r²SCAN's change to a fine one, and they aren't shifted to the measured gap. As a check of the size, r²SCAN's lowest structures were relaxed again in the large cell. There is no spin–orbit coupling, dispersion term or vibrational energy. Each run's spin is collinear and fixed. Open shells with no net spin were tried only on dangling bonds in a covalent crystal, or where some moments had turned over by themselves. Holes on separate anions were mostly tried only with parallel spins, so their net spin is undecided.", "known_error": "Against 60 measured levels of pairs, most of them in Si and none a deep one in an oxide, this method's HSE06 missed by 0.09 eV on average and by at most 0.42, so close levels or spins may be in the wrong order, and 14 of the 60 came out metastable or at or beyond a band's edge. Against 18 measured binding energies HSE06 missed by 0.21 eV on average and by at most 0.74, nearly always binding too strongly. Other functionals' values weren't checked against measurements. Levels in wide-gap oxides and nitrides are probably less sure, since they move with the share of exact exchange. The large cell moved about 95% of r²SCAN's levels and bindings by 0.09 eV or less, though it tends to move a layered host's further. Searching 61 defects again, with three times the random moves, found a lower state in HSE06 for 5 of them, by 0.2 to 0.5 eV, and at 7 of 183 stable charges.", "definitions": "The two parts are nearest neighbours of their kinds of site, and an interstitial lies beside its partner or on an atom beside it. A binding energy is the separate parts' energy less the pair's, so it's positive where they attract. At a fixed charge the parts share it in the cheapest way that their counted states allow, which may leave a hole (h⁺) or an electron (e⁻) to the crystal. At a given Fermi level each has its own stable charge, and electrons come and go at that level. A neutral defect is the lowest of its neutral state and its charged ones with their carriers given to the crystal, at the band's edge or self-trapped. Each charge has the lowest sites, shape and spin that were found for it, so a level may join states on unlike sites. Levels are thermodynamic. Stable charges, structures and unlabelled values are HSE06's. A level at or just beyond an edge is of a localised state, and may lie inside the real gap, above all where HSE06's is too narrow. Another functional's values are for the same charges, from its own valence band, and may lie outside its own gap. They're left out where no such state was obtained in it, or its lowest isn't counted. A state isn't counted if a carrier has over 30% of its weight spread on the far half of the atoms, so shallow, hydrogen-like levels are missing, and such a donor or acceptor shows as charged across the gap. Nor is one in which the host breaks down at an extreme charge, by joining its anions with more holes than the parts bring or by further atoms leaving their sites, though most that have a milder charge's shape do count, as do most pairs with v_O at +2. Such states weren't searched in full. A state's energy is its cell's less the perfect cell's, with its electrons exchanged at the valence band's top and no reservoir for its atoms. Its nearest atoms are in Å from its middle. An atom's moment is the spin in its share of the cell, which can be a neighbour's dangling bond's. A small v is a vacancy.", "notes_with_values_in_HSE06_unless_they_name_another_method": ["Some of these results are doubtful; see the notes after them."], "band_gap_eV": {"HSE06": 5.55, "PBE0": 6.3, "r2SCAN": 4.79}, "binding_energies": {"at_fixed_charge": [{"reaction": "Al_B(0) + C_B(+1) → Al_B–C_B(+1)", "binding_eV": {"HSE06": 0.43, "PBE0": 0.43, "r2SCAN": 0.41, "r2SCAN_in_the_large_cell": 0.48}}, {"reaction": "Al_B(0) + C_B(0) → Al_B–C_B(0)", "binding_eV": {"HSE06": 0.17, "PBE0": 0.17, "r2SCAN": 0.17, "r2SCAN_in_the_large_cell": 0.16}}, {"reaction": "Al_B(-1) + C_B(0) → Al_B–C_B(-1)", "binding_eV": {"HSE06": 0.6, "PBE0": 0.6, "r2SCAN": 0.54, "r2SCAN_in_the_large_cell": 0.51}}, {"reaction": "Al_B(-2) + C_B(0) → Al_B–C_B(-2)", "binding_eV": {"HSE06": 0.28, "PBE0": 0.28}}], "by_fermi_level_in_HSE06": [{"fermi_level": "the valence band's top", "reaction": "Al_B(0) + C_B(+1) → Al_B–C_B(+1)", "binding_eV": {"HSE06": 0.43}}, {"fermi_level": "mid-gap", "reaction": "Al_B(0) + C_B(+1) → Al_B–C_B(+1)", "binding_eV": {"HSE06": 0.43}}, {"fermi_level": "the conduction band's bottom", "reaction": "Al_B(-2) + C_B(-1) → Al_B–C_B(-2) + e⁻", "binding_eV": {"HSE06": 0.12}}], "between_neutral_defects_in_HSE06": {"binding_eV": {"HSE06": 0.17}, "with_their_carriers_in_the_crystal": []}}, "stable_charges_in_HSE06": [1, 0, -1, -2], "charge_transition_levels": [{"transition": "(+1/0)", "above_valence_band_eV": {"HSE06": 3.88, "PBE0": 4.26, "r2SCAN": 3.3, "r2SCAN_in_the_large_cell": 3.29}, "below_conduction_band_in_HSE06_eV": 1.67}, {"transition": "(0/-1)", "above_valence_band_eV": {"HSE06": 4.77, "PBE0": 5.15, "r2SCAN": 4.2, "r2SCAN_in_the_large_cell": 4.19}, "below_conduction_band_in_HSE06_eV": 0.78}, {"transition": "(-1/-2)", "above_valence_band_eV": {"HSE06": 5.46, "PBE0": 5.85}, "below_conduction_band_in_HSE06_eV": 0.09}], "parts_alone": {"Al_B": {"stable_charges_in_HSE06": [0, -2], "charge_transition_levels": [{"transition": "(0/-2)", "above_valence_band_eV": {"HSE06": 5.18, "PBE0": 5.55, "r2SCAN": 4.59, "r2SCAN_in_the_large_cell": 4.57}, "below_conduction_band_in_HSE06_eV": 0.38}], "levels_of_metastable_charges_between": [{"transition": "(0/-1)", "above_valence_band_eV": {"HSE06": 5.2, "PBE0": 5.58, "r2SCAN": 4.56, "r2SCAN_in_the_large_cell": 4.53}, "below_conduction_band_in_HSE06_eV": 0.35}, {"transition": "(-1/-2)", "above_valence_band_eV": {"HSE06": 5.15, "PBE0": 5.53, "r2SCAN": 4.61, "r2SCAN_in_the_large_cell": 4.62}, "below_conduction_band_in_HSE06_eV": 0.4}]}, "C_B": {"stable_charges_in_HSE06": [1, 0, -1], "charge_transition_levels": [{"transition": "(+1/0)", "above_valence_band_eV": {"HSE06": 3.63, "PBE0": 4.0, "r2SCAN": 3.06, "r2SCAN_in_the_large_cell": 2.97}, "below_conduction_band_in_HSE06_eV": 1.92}, {"transition": "(0/-1)", "above_valence_band_eV": {"HSE06": 5.39, "PBE0": 5.77, "r2SCAN": 4.78, "r2SCAN_in_the_large_cell": 4.77}, "below_conduction_band_in_HSE06_eV": 0.16}]}}, "states": [{"method": "HSE06", "charge": 1, "stable_for_fermi_levels_eV": [0.0, 3.88], "net_spin_μB": 0, "structure": "One C lies on a 3-fold site of B, with 3 N at 1.33 to 1.39 Å. One Al lies 0.97 Å from a 3-fold site of B, with 4 N at 1.74 to 2.05 Å. Those two atoms are 2.72 Å apart.", "energy_eV": {"HSE06": -473.885}, "of_which_Kumagai_Oba_correction_eV": 0.393, "nearest_atoms": ["C 1.29 -0.01 -0.43", "Al -1.29 0.01 0.43", "N 0.19 -0.73 -0.27", "N 2.47 -0.68 -0.56", "N 1.25 1.37 -0.44", "N -2.68 -0.80 -0.24", "N -1.28 1.62 -0.23"]}, {"method": "HSE06", "charge": 0, "stable_for_fermi_levels_eV": [3.88, 4.77], "net_spin_μB": 1, "structure": "One Al lies 0.94 Å from a 3-fold site of B, with 4 N at 1.75 to 2.09 Å. One C lies on a 3-fold site of B, with 3 N at 1.37 to 1.43 Å. Those two atoms are 2.72 Å apart. Its largest moments, in μB, are 0.53 on C.", "energy_eV": {"HSE06": -470.001}, "of_which_Kumagai_Oba_correction_eV": 0, "nearest_atoms": ["Al 0.64 1.09 0.49", "C -0.64 -1.09 -0.49", "N -0.73 0.25 -0.23", "N -1.85 -1.81 -0.46", "N 0.62 -1.77 -0.40", "N 2.07 0.30 -0.13", "N 0.66 2.74 -0.10"]}, {"method": "HSE06", "charge": -1, "stable_for_fermi_levels_eV": [4.77, 5.46], "net_spin_μB": 0, "structure": "One Al lies between the sites, with 3 N at 1.82 to 1.88 Å and 1 B at 2.17 Å. One C lies 0.34 Å from a 3-fold site of B, with 3 N at 1.31 to 1.40 Å. A 3-fold site of B is empty, 1.04 Å from the Al and 2.76 Å from the C. Those two atoms are 2.65 Å apart.", "energy_eV": {"HSE06": -465.228}, "of_which_Kumagai_Oba_correction_eV": 0.259, "nearest_atoms": ["Al 0.67 -0.10 -0.71", "C -1.71 0.00 0.47", "N -0.60 -0.69 0.55", "N -2.91 -0.67 0.41", "N -1.67 1.40 0.34", "N 2.21 -0.76 -0.01", "N 0.85 1.60 -0.07"], "next_state_found": {"method": "HSE06", "higher_by_eV": {"HSE06": 0.06}, "net_spin_μB": 0, "structure": "One N lies between the sites, with 2 B at 1.51 to 1.66 Å, 1 C at 1.56 Å and 1 Al at 1.86 Å. One C lies on a 3-fold site of B, with 3 N at 1.47 to 1.56 Å and 1 Al at 2.05 Å. One Al lies 0.48 Å from a 3-fold site of B, with 3 N at 1.76 to 1.86 Å and 1 C at 2.05 Å. A 3-fold site of N is empty, 1.02 Å from the N, 1.25 Å from the C and 1.17 Å from the Al."}}, {"method": "HSE06", "charge": -2, "stable_for_fermi_levels_eV": [5.46, 5.55], "net_spin_μB": 1, "structure": "One Al lies 0.99 Å from a 3-fold site of B, with 3 N at 1.83 to 1.86 Å and 1 B at 2.17 Å. One C lies 0.42 Å from a 3-fold site of B, with 3 N at 1.36 to 1.44 Å. Those two atoms are 2.60 Å apart. Its largest moments, in μB, are 0.51 on C.", "energy_eV": {"HSE06": -459.764}, "of_which_Kumagai_Oba_correction_eV": 1.216, "nearest_atoms": ["Al 1.14 -0.07 -0.61", "C -1.14 0.07 0.61", "N 0.00 -0.65 0.74", "N -2.36 -0.61 0.40", "N -1.10 1.49 0.39", "N 1.39 1.66 -0.04", "N 2.76 -0.71 -0.01"], "next_state_found": {"method": "HSE06", "higher_by_eV": {"HSE06": 0.26}, "net_spin_μB": 1, "structure": "One N lies between the sites, with 1 C at 1.52 Å, 2 B at 1.56 to 1.61 Å and 1 Al at 1.89 Å. One C lies on a 3-fold site of B, with 3 N at 1.48 to 1.52 Å and 1 Al at 2.05 Å. One Al lies 0.59 Å from a 3-fold site of B, with 3 N at 1.82 to 1.89 Å, 1 C at 2.05 Å and 1 B at 2.20 Å. A 3-fold site of N is empty, 1.03 Å from the N, 1.25 Å from the C and 1.14 Å from the Al. Its largest moments, in μB, are 0.35 on B, 0.19 on Al and 0.12 on C."}}, {"method": "HSE06", "charge": -3, "stable_for_fermi_levels_eV": null, "net_spin_μB": 0, "structure": "One C lies on a 3-fold site of B, with 3 N at 1.48 to 1.51 Å and 1 Al at 2.08 Å. One Al lies 0.91 Å from a 3-fold site of B, with 3 N at 1.87 to 1.98 Å, 1 C at 2.08 Å and 2 B at 2.23 to 2.38 Å. Those two atoms are 2.08 Å apart. Of the host's other atoms, these have drawn together: B–N from 3.33 to 1.64 Å.", "energy_eV": {"HSE06": -453.401}, "of_which_Kumagai_Oba_correction_eV": 2.675}], "search": {"charges_tried": [-3, -2, -1, 0, 1, 2, 3], "r2SCAN_relaxations_in_the_small_cell": 268, "r2SCAN_relaxations_in_the_main_cell": 28, "HSE06_relaxations": 14}, "host_crystal": {"lattice": "measured (Wyckoff, Crystal Structures, volume 1, 1963), with the atoms relaxed in r²SCAN", "primitive_cell_Å": ["2.5040 0.0000 0.0000", "-1.2520 2.1685 0.0000", "0.0000 0.0000 6.6610"], "atoms_Å": ["B 0.0000 1.4457 1.6652", "B 1.2520 0.7228 4.9958", "N 0.0000 1.4457 4.9958", "N 1.2520 0.7228 1.6652"], "static_permittivity_in_r2SCAN_xx_yy_zz": [6.2, 6.2, 3.1], "supercells": {"small": {"atoms": 96, "nearest_image_Å": 10}, "main": {"atoms": 168, "nearest_image_Å": 12.8, "matrix": [[-2, 3, -1], [-2, 3, 1], [5, 3, -1]], "k_point": [0.23, 0.27, 0.25]}, "large": {"atoms": 344, "nearest_image_Å": 15.9}}}, "notes_on_the_results": {"notes_with_values_in_HSE06_unless_they_name_another_method": ["Al_B–C_B(-2) has more electrons than such parts usually hold, near the conduction band, so some may be the host's own.", "Al_B–C_B(-2) has a state in which atoms of the host have left their sites, which isn't counted, whether the host or a guest holds the further electrons. It would lie under the more positive charges for a Fermi level above 5.26 eV. The state that is given lies 0.20 eV above it.", "Al_B(-2) has more electrons than such parts usually hold, near the conduction band, so some may be the host's own.", "No state of C_B(-2) was found, as each relaxation that ended had changed it into other defects or distorted the whole cell."]}, "run_times": ["search of many r²SCAN relaxations, four at a time, in the small cell, 11 runs (96 atoms): 58 to 1,087 s each on 16 vCPUs (AMD EPYC).", "r²SCAN relaxation, in the main cell, 29 runs: 31 to 156 s each on 8 vCPUs (AMD EPYC, Intel Xeon).", "HSE06 band edges, in the primitive cell (4 atoms): 6 s on 32 vCPUs (AMD EPYC).", "r²SCAN band edges, in the primitive cell, 2 runs (4 atoms): 7 s each on 32 vCPUs (AMD EPYC).", "HSE06 relaxation, in the main cell, 15 runs: 5 to 16 s each on one H100.", "HSE06 relaxation, in the main cell, which ended unfinished: 19 s on one H100.", "r²SCAN relaxation, in the large cell, 5 runs: 4 to 9 s each on one H100.", "PBE0 relaxation, in the main cell, 5 runs: 5 to 9 s each on one H100.", "PBE0 band edges, in the primitive cell (4 atoms): 7 s on 32 vCPUs (AMD EPYC)."]}